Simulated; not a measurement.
{"material": "amorphous SiO₂/largely crystalline HfO₂ with an oxide layer of 75% Ga and 25% W", "family": "dipole layers between amorphous silica and largely crystalline hafnia", "design": {"dopant": "W", "codopant": "Ga", "share": 75}, "added_cations_1e14_per_cm2": {"Ga": 5.44, "W": 1.81}, "method": "Learned potentials made this structure. NEP89 quenched the two films, and PET-MAD relaxed them, and then, with every mass set to 25 u, melted the middle of the stack at 5000 K, held it at 3200 K for 4.5 ps, cooled it to 1400 K in 9 ps and then to 100 K, and relaxed it. r²SCAN at 500 eV (PAW, Γ point, dipole correction) then relaxed it for up to 12 steps, towards 0.12 eV/Å. Atoms tagged 0 stayed where the potentials put them, and those tagged 2 moved as one body. The undoped stacks' and crystalline oxides' values were calculated beforehand in the DFT code, with the same PAW files. A threshold shift is the vacuum step of a blank, which is the same stack with a layer of HfO₂, less this stack's.", "check_against_measurements": "This method missed its check: for six elements, differences between mean shifts were 0.32 V off, where 0.25 was allowed and predicting no change gives 0.44. That supports a large change's direction, and not its size. The other quantities are unchecked. No measured shift was compared for Ga. No measured shift was compared for W.", "limits": "There is no silicon channel, gate metal or fixed charge, and the layer was put at the interface by hand. The potentials have no explicit long-range electrostatics. PET-MAD's energies favour large dipoles more than r²SCAN's do, so it probably exaggerates differences between layers. The slab's free faces can set its gap. The melt's height is fixed by an assumed volume for each oxide, which the added thickness mostly repeats.", "note": "This is one small glass. Its step scatters from glass to glass by 0.6 to 1.2 V, depending on the layer, so only the mean of many is a prediction. A state's shares are as the DFT code divides it among the atoms, and another division would give other shares.", "zero_of_the_shifts": "The blank only adds HfO₂ to HfO₂, which should shift nothing, yet its vacuum step lies 0.26 ± 0.05 V from that of the stack with no layer, for an unknown cause. So the zero of these shifts is unsure by about that much, and those from the blank were mostly more negative than the measured ones.", "threshold_shift_of_all_cells_V": {"mean": 0.185, "standard_error": 0.071, "cells": 127, "mean_from_the_stack_with_no_layer": 0.453}, "r2SCAN": {"vacuum_step_hafnia_less_silica_eV": -3.195, "slab_gap_eV": 2.753, "highest_filled_state_shares": {"O": 0.94, "Si": 0.01, "Hf": 0.0, "W": 0.0, "Ga": 0.04}, "lowest_empty_state_shares": {"O": 0.42, "Si": 0.0, "Hf": 0.08, "W": 0.49, "Ga": 0.01}, "threshold_shift_V": 1.607, "largest_force_left_eV_per_angstrom": 0.098, "dopants": {"Ga": {"effective_coordination_number": 3.95, "oxygen_bond_angstrom": 1.855, "share_of_its_oxygens_on_Si": 0.43, "share_of_its_oxygens_on_Hf": 0.39}, "W": {"effective_coordination_number": 3.98, "oxygen_bond_angstrom": 1.776, "share_of_its_oxygens_on_Si": 0.0, "share_of_its_oxygens_on_Hf": 0.5}}, "Si_O_Si_bridges": 41, "oxygens_on_one_Si": 14, "O_O_bonds": 0}, "structure_from_the_learned_potentials": {"cell_angstrom": [10.5, 10.5, 29.0], "elements": "O Si O O Si O O O O O O O Si Si O O Si Si O O Si O O O O O O Si Si O Si Si O Si Si Si O Si O O O Si Si O O O O O Si Si O O Si Si O O O O O O Si O O O O Si O O O O Si O O O O Hf O O Hf O O O O O O O Hf O O O O O O Hf O O O O Hf O O O Hf Hf O O Hf Hf O O O O O O O O Hf O Hf O Hf Hf O Hf O Hf O Hf O Hf Hf O Hf O O Hf O Hf Hf O O Hf O Hf W O O O O Ga O Ga O O O Ga O O O O Ga O O Ga O W Ga", "tags": "11101010001001110000010010011111101100010101111100010010000101001011001012222211221111222121212211221211112221111112122212222121211121212221121111111111111111111111111", "positions_angstrom": [[1.98, 4.613, 9.849], [10.46, 9.553, 11.196], [0.838, 0.4, 11.212], [10.174, 3.996, 5.239], [5.252, 0.26, 18.056], [6.128, 1.006, 5.717], [5.563, 1.604, 10.098], [4.032, 7.667, 8.34], [0.287, 7.834, 7.555], [8.171, 8.088, 7.905], [0.599, 8.405, 12.223], [9.475, 1.37, 5.63], [5.433, 10.312, 6.611], [3.353, 3.853, 9.547], [10.073, 8.758, 9.841], [4.93, 10.139, 13.764], [9.619, 8.668, 8.305], [2.504, 10.096, 6.873], [2.319, 4.42, 5.618], [2.261, 8.677, 6.071], [0.765, 8.012, 6.011], [6.88, 6.977, 9.945], [1.303, 0.606, 6.5], [10.314, 9.224, 5.4], [6.087, 8.68, 11.719], [5.412, 8.695, 6.294], [7.575, 3.194, 5.541], [0.723, 4.571, 10.818], [1.643, 7.209, 11.579], [4.418, 4.45, 10.585], [6.729, 7.181, 11.532], [8.166, 0.848, 11.386], [10.019, 4.065, 9.858], [4.936, 7.294, 7.036], [4.474, 1.252, 13.836], [4.114, 1.172, 10.658], [6.409, 2.52, 7.843], [6.594, 1.3, 8.905], [6.242, 6.45, 7.483], [3.149, 2.215, 9.823], [8.523, 5.543, 8.463], [6.245, 9.774, 12.87], [10.264, 0.127, 6.284], [7.951, 0.984, 9.759], [0.965, 3.582, 12.053], [9.966, 9.576, 14.508], [5.824, 6.178, 12.327], [4.229, 4.534, 13.805], [9.132, 2.937, 5.948], [0.816, 5.0, 5.871], [6.099, 10.469, 8.094], [2.33, 7.959, 10.308], [6.217, 2.586, 6.218], [9.75, 4.507, 8.337], [1.379, 3.893, 19.853], [9.269, 3.171, 7.552], [0.504, 5.069, 7.469], [4.152, 6.164, 6.16], [0.719, 6.55, 5.307], [3.991, 10.029, 10.385], [3.755, 4.588, 6.39], [0.492, 6.121, 11.219], [2.544, 9.824, 8.465], [3.454, 4.271, 7.954], [6.797, 0.64, 12.222], [7.463, 6.754, 8.476], [5.752, 2.058, 14.46], [5.154, 7.023, 16.044], [3.888, 0.28, 6.47], [4.923, 3.544, 5.892], [3.348, 8.821, 9.413], [9.679, 10.195, 7.747], [1.436, 0.372, 19.319], [2.715, 2.223, 21.741], [10.489, 2.214, 21.936], [4.119, 7.464, 22.231], [2.747, 0.466, 23.692], [7.999, 0.466, 23.692], [9.115, 7.848, 13.715], [0.062, 4.376, 16.189], [10.483, 5.711, 21.94], [7.993, 3.965, 23.706], [9.456, 9.255, 18.268], [8.45, 1.337, 15.535], [0.478, 1.66, 14.015], [0.496, 0.512, 16.686], [9.366, 3.961, 22.231], [2.743, 3.963, 23.701], [0.308, 0.46, 23.75], [9.212, 5.65, 18.232], [2.706, 5.709, 21.744], [4.41, 3.899, 16.46], [7.956, 5.709, 21.746], [7.77, 5.63, 19.667], [7.966, 2.225, 21.745], [10.49, 9.209, 21.932], [6.493, 0.362, 19.168], [3.957, 5.745, 18.254], [1.457, 2.214, 23.323], [7.996, 7.462, 23.696], [3.873, 7.495, 20.074], [5.554, 7.469, 23.761], [5.252, 7.32, 18.435], [0.045, 3.965, 18.318], [4.007, 1.513, 12.277], [9.525, 2.148, 18.24], [4.119, 3.965, 22.23], [6.708, 2.217, 23.328], [5.236, 9.214, 21.939], [4.262, 1.632, 17.988], [4.329, 9.364, 18.254], [6.571, 7.438, 19.964], [9.085, 7.444, 20.085], [3.921, 3.833, 19.926], [3.248, 1.426, 14.917], [0.304, 7.462, 23.756], [5.288, 4.011, 18.313], [5.559, 0.465, 23.753], [9.371, 7.46, 22.228], [5.552, 3.965, 23.76], [7.812, 9.136, 19.568], [4.125, 0.467, 22.227], [2.744, 7.462, 23.698], [6.703, 5.714, 23.331], [5.24, 2.218, 21.938], [7.871, 2.238, 19.503], [5.232, 5.717, 21.945], [10.325, 7.366, 18.41], [2.714, 9.212, 21.743], [2.523, 5.707, 19.6], [6.605, 8.358, 15.76], [0.028, 6.335, 14.092], [1.456, 9.21, 23.323], [1.432, 7.763, 19.52], [7.966, 9.212, 21.744], [2.654, 2.18, 19.547], [0.302, 3.961, 23.757], [9.376, 0.461, 22.226], [6.706, 9.214, 23.325], [3.81, 0.526, 20.195], [8.96, 0.453, 20.083], [1.452, 5.709, 23.327], [6.639, 3.838, 19.884], [2.776, 9.317, 19.709], [0.749, 5.961, 15.677], [1.932, 2.767, 17.664], [1.206, 5.732, 18.059], [9.138, 3.917, 20.033], [9.007, 2.059, 11.968], [4.217, 5.345, 12.182], [2.492, 5.924, 15.544], [0.314, 1.931, 12.094], [6.44, 5.643, 18.106], [2.802, 6.577, 12.455], [7.289, 9.187, 14.0], [3.239, 2.45, 16.379], [8.982, 9.943, 11.79], [8.14, 7.264, 15.349], [6.794, 2.654, 17.602], [6.909, 8.464, 17.738], [4.321, 5.44, 15.301], [8.218, 7.154, 12.19], [0.29, 7.548, 16.44], [6.671, 1.738, 15.958], [5.938, 0.087, 16.568], [10.08, 0.696, 15.18], [10.272, 0.432, 18.508]]}, "structure_after_r2SCAN": {"cell_angstrom": [10.5, 10.5, 29.0], "elements": "O Si O O Si O O O O O O O Si Si O O Si Si O O Si O O O O O O Si Si O Si Si O Si Si Si O Si O O O Si Si O O O O O Si Si O O Si Si O O O O O O Si O O O O Si O O O O Si O O O O Hf O O Hf O O O O O O O Hf O O O O O O Hf O O O O Hf O O O Hf Hf O O Hf Hf O O O O O O O O Hf O Hf O Hf Hf O Hf O Hf O Hf O Hf Hf O Hf O O Hf O Hf Hf O O Hf O Hf W O O O O Ga O Ga O O O Ga O O O O Ga O O Ga O W Ga", "tags": "11101010001001110000010010011111101100010101111100010010000101001011001012222211221111222121212211221211112221111112122212222121211121212221121111111111111111111111111", "positions_angstrom": [[2.056, 4.605, 9.926], [10.482, 9.496, 11.184], [0.888, 0.323, 11.192], [10.174, 3.996, 5.239], [5.232, -0.142, 17.905], [6.128, 1.006, 5.717], [5.577, 1.584, 10.116], [4.032, 7.667, 8.34], [0.287, 7.834, 7.555], [8.171, 8.088, 7.905], [0.598, 8.317, 12.211], [9.475, 1.37, 5.63], [5.433, 10.312, 6.611], [3.397, 3.829, 9.524], [10.069, 8.704, 9.845], [4.927, 9.956, 13.615], [9.619, 8.668, 8.305], [2.504, 10.096, 6.873], [2.319, 4.42, 5.618], [2.261, 8.677, 6.071], [0.765, 8.012, 6.011], [6.796, 6.844, 9.917], [1.303, 0.606, 6.5], [10.314, 9.224, 5.4], [6.218, 8.687, 11.553], [5.412, 8.695, 6.294], [7.575, 3.194, 5.541], [0.75, 4.521, 10.817], [1.662, 7.145, 11.54], [4.509, 4.423, 10.522], [6.709, 7.13, 11.479], [8.192, 0.814, 11.375], [10.069, 4.026, 9.838], [4.936, 7.294, 7.036], [4.43, 1.04, 13.732], [4.115, 1.124, 10.602], [6.409, 2.52, 7.843], [6.594, 1.3, 8.905], [6.242, 6.45, 7.483], [3.168, 2.194, 9.786], [8.523, 5.543, 8.463], [6.307, 9.676, 12.798], [10.264, 0.127, 6.284], [7.947, 0.955, 9.761], [0.974, 3.525, 12.057], [9.959, 9.294, 14.434], [5.742, 6.285, 12.398], [4.277, 4.295, 13.631], [9.132, 2.937, 5.948], [0.816, 5.0, 5.871], [6.099, 10.469, 8.094], [2.343, 7.94, 10.306], [6.217, 2.586, 6.218], [9.75, 4.507, 8.337], [1.343, 3.466, 19.727], [9.269, 3.171, 7.552], [0.504, 5.069, 7.469], [4.152, 6.164, 6.16], [0.719, 6.55, 5.307], [4.028, 9.985, 10.348], [3.755, 4.588, 6.39], [0.489, 6.075, 11.193], [2.544, 9.824, 8.465], [3.454, 4.271, 7.954], [6.858, 0.593, 12.274], [7.463, 6.754, 8.476], [5.664, 1.847, 14.439], [5.132, 6.659, 15.961], [3.888, 0.28, 6.47], [4.923, 3.544, 5.892], [3.348, 8.802, 9.389], [9.679, 10.195, 7.747], [1.416, -0.05, 19.188], [2.674, 1.782, 21.584], [10.449, 1.774, 21.778], [4.079, 7.023, 22.074], [2.707, 0.025, 23.534], [7.958, 0.026, 23.535], [9.184, 7.571, 13.584], [0.026, 3.967, 16.033], [10.442, 5.27, 21.783], [7.952, 3.525, 23.549], [9.463, 8.827, 18.12], [8.441, 1.027, 15.419], [0.478, 1.424, 13.944], [0.504, 0.175, 16.58], [9.326, 3.521, 22.074], [2.703, 3.522, 23.544], [0.268, 0.019, 23.593], [9.192, 5.23, 18.08], [2.666, 5.268, 21.586], [4.382, 3.537, 16.332], [7.916, 5.268, 21.588], [7.749, 5.207, 19.503], [7.925, 1.784, 21.588], [10.449, 8.769, 21.775], [6.467, -0.061, 19.028], [3.944, 5.325, 18.128], [1.416, 1.773, 23.166], [7.955, 7.021, 23.539], [3.859, 7.08, 19.923], [5.514, 7.028, 23.604], [5.245, 6.904, 18.254], [0.032, 3.548, 18.165], [3.965, 1.413, 12.22], [9.512, 1.732, 18.116], [4.079, 3.525, 22.073], [6.667, 1.776, 23.171], [5.195, 8.773, 21.782], [4.241, 1.231, 17.858], [4.323, 8.957, 18.098], [6.554, 7.023, 19.799], [9.068, 7.01, 19.932], [3.894, 3.403, 19.791], [3.178, 1.108, 14.793], [0.264, 7.022, 23.598], [5.268, 3.594, 18.184], [5.518, 0.025, 23.596], [9.33, 7.019, 22.071], [5.512, 3.525, 23.602], [7.793, 8.711, 19.388], [4.084, 0.026, 22.07], [2.703, 7.021, 23.541], [6.662, 5.274, 23.174], [5.2, 1.777, 21.781], [7.839, 1.817, 19.344], [5.192, 5.276, 21.787], [10.315, 6.94, 18.261], [2.673, 8.772, 21.585], [2.501, 5.279, 19.445], [6.602, 7.991, 15.589], [0.003, 5.96, 13.91], [1.415, 8.769, 23.166], [1.425, 7.339, 19.361], [7.925, 8.772, 21.586], [2.626, 1.75, 19.397], [0.261, 3.52, 23.6], [9.336, 0.021, 22.068], [6.665, 8.773, 23.168], [3.791, 0.089, 20.046], [8.943, 0.02, 19.933], [1.411, 5.269, 23.17], [6.613, 3.423, 19.761], [2.77, 8.886, 19.545], [0.71, 5.543, 15.485], [1.912, 2.392, 17.548], [1.186, 5.307, 17.926], [9.11, 3.497, 19.886], [9.045, 2.023, 11.945], [4.232, 5.287, 12.108], [2.46, 5.517, 15.397], [0.345, 1.862, 12.041], [6.426, 5.215, 17.956], [2.8, 6.487, 12.43], [7.285, 8.973, 13.929], [3.206, 2.103, 16.252], [9.019, 9.913, 11.787], [8.14, 6.937, 15.172], [6.783, 2.242, 17.497], [6.917, 8.064, 17.579], [4.314, 5.091, 15.183], [8.222, 7.007, 12.074], [0.245, 7.104, 16.289], [6.661, 1.369, 15.827], [5.934, -0.293, 16.428], [10.087, 0.42, 15.075], [10.258, 0.014, 18.364]]}, "run_times": ["melt and quench of 2 cells with the learned potential PET-MAD, 64 runs (167 atoms): 2,090 to 6,713 s each on 4 vCPUs (AMD EPYC, Intel Xeon).", "r²SCAN relaxation, 127 runs (167 atoms): 114 to 1,337 s each on 16 vCPUs (AMD EPYC, Intel Xeon).", "HSE06 single point, 4 runs (167 atoms): 432 to 1,443 s each on 16 vCPUs (AMD EPYC, Intel Xeon)."]}